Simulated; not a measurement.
{"formula": "Ta3Se2", "space_group": "Aem2", "property": "electric field gradients and quadrupole couplings", "method": {"name": "r²SCAN+rVV10", "program": "dft", "known_error": "In our tests on 74 crystals, 83 quadrupole couplings of various elements lay typically 10% from the measured ones, and within 25% four times in five, though small ones can be far off."}, "notes": ["The gradients are for atoms at rest. Vzz is the tensor's principal value of largest size. A coupling is the size of eQVzz/h, for the isotope's tabulated quadrupole moment Q (Stone, IAEA, INDC(NDS)-0833, 2021). A site's number counts its element's sites in the structure's order.", "Spin–orbit coupling is left out, which can move the gradients at and beside Ta. In our tests it moved some heavy elements' by next to nothing, and Bi's in Bi₂Se₃ by over half.", "The remaining notes are on the crystal's structure and ground state.", "The ground state's band edges weren't searched for again with spin–orbit coupling, so its gap with that may be too wide. The ground state's two gaps alone don't show whether spin–orbit coupling has inverted the bands."], "caution": "Some of these results are doubtful; see the notes after them.", "values": {"sites": {"Ta1": {"Vzz_1e21_V_per_m2": -9.38, "asymmetry": 0.31, "Vzz_axis": "towards a neighbouring Ta", "isotope": "181Ta", "quadrupole_coupling_size_MHz": 719, "highest_NQR_line_MHz": 152}, "Ta2": {"Vzz_1e21_V_per_m2": 15.7, "asymmetry": 0.06, "Vzz_axis": "at 77° to its shortest bond (to Se)", "isotope": "181Ta", "quadrupole_coupling_size_MHz": 1207, "highest_NQR_line_MHz": 259}, "Ta3": {"Vzz_1e21_V_per_m2": 15.8, "asymmetry": 0.23, "Vzz_axis": "at 60° to its shortest bond (to Se)", "isotope": "181Ta", "quadrupole_coupling_size_MHz": 1209, "highest_NQR_line_MHz": 258}, "Ta4": {"Vzz_1e21_V_per_m2": 13.9, "asymmetry": 0.94, "Vzz_axis": "at 83° to its shortest bond (to Se)", "isotope": "181Ta", "quadrupole_coupling_size_MHz": 1065, "highest_NQR_line_MHz": 207}, "Se1": {"Vzz_1e21_V_per_m2": -5.99, "asymmetry": 0.3}, "Se2": {"Vzz_1e21_V_per_m2": -2.65, "asymmetry": 0.46}}}, "structure": {"cell": {"a": 7.687, "b": 18.006, "c": 5.716}, "sites": [["Ta", "4c", 0.004, 0.25, 0], ["Ta", "4c", 0.337, 0.25, 0.264], ["Ta", "8d", 0.1008, 0.1157, 0.2526], ["Ta", "8d", 0.2738, 0.172, 0.7477], ["Se", "8d", 0.1741, 0.0423, 0.876], ["Se", "8d", 0.4182, 0.1159, 0.3782]], "relaxed_in": "r²SCAN+rVV10", "starting_structure": "a guess, made by putting other elements into another crystal's structure, and relaxing or resizing it with learned potentials"}, "ground_state": {"method": "r²SCAN+rVV10", "program": "dft", "energy_above_hull_meV_per_atom": 0, "magnetic_order": "none"}, "notes_on_the_results": {"notes": ["By Löwdin's projections, Ta2's d orbitals hold 3.98 electrons, and dxy + dx²−y² − (dxz + dyz)/2 − dz² is +0.08, with z along the axis of Vzz; Ta3's d orbitals hold 4.01 electrons, and dxy + dx²−y² − (dxz + dyz)/2 − dz² is −0.02, with z along the axis of Vzz; Ta4's d orbitals hold 4.05 electrons, and dxy + dx²−y² − (dxz + dyz)/2 − dz² is +0.05, with z along the axis of Vzz. These counts move charge from anions to cations, so they compare only between sites with like neighbours, and to about 0.03 electron. A positive imbalance makes Vzz more positive, but uneven p orbitals, which aren't counted, often outweigh it.", "Where the asymmetry is near 1, Vzz's sign and axis say little.", "The remaining notes are on the crystal's structure and ground state.", "The crystal's relaxation moved far from the starting structure.", "The crystal's strongest bonds, judged by their lengths, formed layers before its relaxation, and now form a three-dimensional network.", "In r²SCAN+rVV10, a gap as narrow as this crystal's is often half the real one, or less."]}, "run_times": {"this_property": ["r²SCAN+rVV10 single point with electric field gradients (20 atoms, 120 k-points): 19 s on 16 vCPUs (AMD EPYC).", "r²SCAN+rVV10 single point (20 atoms, 120 k-points): 30 s on 16 vCPUs (AMD EPYC).", "Together these used 13 vCPU-minutes."]}}